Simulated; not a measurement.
{"formula": "LaZn3As3", "space_group": "Pnma", "property": "point defect", "of": {"defect": "Zn on La's site"}, "method": {"name": "HSE06 supercell at one k-point, with the atoms held where r²SCAN left them after a search in PBEsol, and corrected for its size", "program": "VASP 6.6.1, with our DFT code for the band gap and the permittivities, and pydefect 0.10.1 for the correction"}, "notes": ["Charges from +1 to −1 were calculated, in a supercell of 84 atoms whose images lie 11.6 Å apart. There, at one mean-value k-point, away from Γ, VASP relaxed eight defect structures with PBEsol, and then, with r²SCAN, the best at each charge that the defect held. A relaxation stops, often at its first step in the second functional, once it is predicted to gain under 4 meV more in the first or 8 meV in the second, and that gain is counted. One that runs out of steps may have up to 50 meV left. The size correction (after Kumagai and Oba) uses a static permittivity of 23 to 32 by axis, from our DFT code's perturbation theory with r²SCAN. That functional gives this crystal a direct gap of only 0.50 eV, so the permittivity is a rough one, from a coarse k-mesh that avoids the points of high symmetry.", "Only the nearest neighbours are listed, so longer bonds may be left out.", "A shallow level's depth isn't the hybrid's own, since the model takes its mass and permittivity from the study in r²SCAN."], "caution": "Some of these results are doubtful; see the notes after them.", "values": {"host_band_gap_eV": 0.44, "stable_charges": [0, -1], "transition_levels": [{"charges": "0/-1", "above_valence_band_eV": 0.0, "below_conduction_band_eV": 0.44, "kind": "shallow acceptor"}]}, "structure": {"cell": {"a": 12.613, "b": 4.1, "c": 11.563}, "sites": [["La", "4c", 0.1622, 0.25, 0.0602], ["Zn", "4c", 0.0511, 0.25, 0.7655], ["Zn", "4c", 0.2211, 0.25, 0.3485], ["Zn", "4c", 0.4339, 0.25, 0.9643], ["As", "4c", 0.138, 0.25, 0.5664], ["As", "4c", 0.3543, 0.25, 0.7634], ["As", "4c", 0.4139, 0.25, 0.382]], "relaxed_in": "r²SCAN", "starting_structure": "a measured one from the Crystallography Open Database"}, "ground_state": {"method": "r²SCAN", "program": "our DFT code", "energy_above_hull_meV_per_atom": 0, "magnetic_order": "none"}, "notes_on_the_results": {"notes": ["VASP then ran HSE06 on two of the defect's structures and on the perfect cell, with the atoms held. Those are the states that were stable in r²SCAN or might become so, and the hybrid hasn't tested any other charge. The valence-band top is the perfect cell's highest level, moved by r²SCAN's step from its k-point to the true top, and the gap of 0.4 eV is HSE06's by our DFT code.", "As the Fermi level rises through the gap, the defect's charge goes from 0 to −1. (0/−1) is shallow: no deeper state of its hole was found, and a hydrogen-like model with a calculated band mass of 0.4 free-electron masses binds it by under 0.01 eV. No positive state was found to be stable in the gap.", "Counting from the valence-band top, the study from r²SCAN's energies, in the same gap, has (0/−1) shallow, under 0.01 eV from the valence-band top by a hydrogen-like model.", "At a charge of −1, it has 3 As at 2.42 to 2.45 Å and 1 Zn at 2.83 Å, where La had 7 As at 3.06 to 3.25 Å and 5 Zn at 3.42 to 3.69 Å (of which 4 Zn are now 3.81 to 4.72 Å away and 4 As are now 3.90 to 4.55 Å away), and lies 1.6 Å off the site.", "In HSE06 some of the charge is in a band at a charge of 0, so that state is left out.", "Much of the conduction-band bottom lies on La, whose 4f levels r²SCAN misplaces, so the defect's levels are less sure than usual.", "These further numbers aren't settled. A state at a charge of 0 isn't counted, since some of the charge is in a band. If it is counted, then by HSE06's own states, at 0 and −1, (0/−1) lies 0.05 eV inside the valence band. The energy of so spread a hole depends on the cell. At its one k-point, the perfect crystal's highest filled level lies 0.17 eV below the valence-band top, and the hole gains up to 0.07 eV by exchange with itself.", "Another form of this crystal is 3 meV per atom lower, so this one may be unstable to a distortion that this supercell can't hold.", "The remaining notes are on the crystal's structure and ground state.", "In r²SCAN, a gap as narrow as this crystal's is often half the real one, or less."], "on_the_method": {"known_error": "This sort of defect wasn't checked systematically, but donors' levels deeper than 0.1 eV were 0.3 eV from measured ones on average, and anion vacancies' 0.5 eV."}}, "run_times": {"this_property": ["Our DFT code, r²SCAN single point (28 atoms, 20 k-points): 16 s on 4 vCPUs (Intel Xeon 6975P-C).", "Our DFT code, HSE06 single point with band energies (28 atoms, 24 k-points, bands at 1 k-point): 7.1 min on 32 vCPUs (Intel Xeon).", "Our DFT code, r²SCAN single point with band energies (28 atoms, 32 k-points, bands at 4 k-points): 42 s on 4 vCPUs (Intel Xeon).", "Our DFT code, r²SCAN DFPT permittivity and Born charges with their ground state (28 atoms, 12 k-points): 12 min on 16 vCPUs (Intel Xeon).", "Our DFT code, r²SCAN DFPT Γ-point phonons with their ground state (28 atoms, 12 k-points): 39 min on 16 vCPUs (Intel Xeon).", "pydefect, finite-size charge corrections, 8 runs: 2 s each on 4 vCPUs, summing to 16 s.", "Its runs, timed or not, include those on the perfect crystal, and the semilocal search for the defect's structures."]}}